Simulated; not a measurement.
{"formula": "Ca5Sn2As6", "space_group": "Pbam", "property": "barrier to an ion's migration", "of": {"ion": "As", "charge": -3, "mechanism": "vacancy", "path": "the easiest"}, "method": {"name": "r²SCAN+rVV10 in a supercell, on paths from nudged elastic bands in the learned potential PET-MAD", "program": "The DFT code, with UPET 0.3.1 and ASE 3.30 for the paths", "known_error": "Ions with a charge of over 2, whose supercells err more, weren't tested against measurements, but plain r²SCAN missed 15 measured barriers of other vacancies by 0.12 eV on average."}, "notes": ["The values leave out spin–orbit coupling."], "caution": "The crystal's structure or ground state is in some doubt; see the notes after the results.", "values": {"barrier_eV": null}, "structure": {"cell": {"a": 11.806, "b": 13.577, "c": 4.124}, "sites": [["Ca", "2a", 0, 0, 0], ["Ca", "4g", 0.1234, 0.2396, 0], ["Ca", "4g", 0.128, 0.5656, 0], ["Sn", "4h", 0.2141, 0.8927, 0.5], ["As", "4g", 0.1259, 0.7982, 0], ["As", "4h", 0.0674, 0.3877, 0.5], ["As", "4h", 0.1693, 0.0808, 0.5]], "relaxed_in": "r²SCAN+rVV10", "starting_structure": "a calculated one from the Materials Project"}, "ground_state": {"method": "r²SCAN+rVV10", "program": "dft", "energy_above_hull_meV_per_atom": 0, "magnetic_order": "none"}, "notes_on_the_results": {"notes": ["No barrier is given, since with the charge of As as a simple ion, the vacancy's supercell has no gap left, so either that isn't its charge or the supercell is too small.", "The search ran in the learned potential PET-MAD, in a supercell of 78 atoms that repeats every 11.8 Å, with the crystal's lattice held. The vacancy is made by removing As³⁻, against a uniform background charge. A real vacancy may take a lower charge than that.", "As the potential relaxes it, without DFT, the vacancy is lowest at As2. It is 0.67 eV higher at As1 and 0.89 eV higher at As3.", "Energies are counted from the vacancy's lowest form, and the potential's values, with the same correction for the cell's size, are in brackets. Those values and all of the potential's other figures below come from structures that the potential relaxed and DFT didn't. The vacancy's hop calculated in r²SCAN+rVV10 is one from As2 to As1, of 3.98 Å, with its saddle at 1.96 eV (1.63).", "The potential's own energies, on structures that it relaxed and DFT didn't, give 1.63 eV. Taken as they stand, DFT's give a path along c at 1.96 eV, which includes +0.03 eV for the cell's size, from structures that the potential relaxed and DFT didn't. That figure fails a check, so it may be far off, and doesn't count as a value.", "In the supercell the potential has 1.60 eV for the saddle that limits its own easiest path, and on the same structures, with no atom moved, a second potential, PET-OMat, has 1.09 eV.", "The remaining notes are on the crystal's structure and ground state.", "At its size, the gap in r²SCAN+rVV10 is typically 20 to 40% too narrow, by our tests, and can be under half the real one."]}, "run_times": {"this_property": ["The learned potential PET-MAD, relaxations and nudged elastic bands for a vacancy's hops, then single points of the smaller cell in PET-OMat (77 atoms, at least 16 paths, minima and saddles relaxed again with 311 atoms): 26 min on 16 vCPUs (AMD EPYC).", "The learned potential PET-MAD, finite-difference Hessian to precondition DFT's steps, 2 runs (77 atoms): 55 to 56 s each on 4 vCPUs (Intel Xeon).", "r²SCAN+rVV10 single point, 5 runs (77 atoms, 2 k-points, charged cell): 13 to 19 s each on 16 vCPUs (AMD EPYC), summing to 80 s.", "Together these used 7.3 vCPU-hours."]}}